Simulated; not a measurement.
{"formula": "Ca2TeS", "space_group": "R-3m", "property": "effective masses", "method": {"name": "r²SCAN+rVV10 without spin–orbit coupling or phonons, as the bare bands' conductivity masses, averaged over each edge's carriers at 300 K", "program": "The DFT code and BoltzTraP2 26.3.1", "known_error": "In our tests against HSE06 with spin–orbit coupling, r²SCAN's mean masses were 8% off for the electrons of 12 semiconductors and 13% off for the holes of nine, which were mostly too light."}, "notes": ["A carrier's mass is the harmonic mean over directions.", "The distance to the next band is the least at one k-point, among the states within 0.1 eV of the edge.", "Spin–orbit coupling on its heavy atoms can change the masses markedly.", "Spin–orbit coupling splits a degenerate valence top, and can make the holes' density-of-states mass lighter.", "Coordinates of k are in the reciprocal axes of the conventional cell.", "The remaining notes are on the crystal's structure and ground state.", "The gap in r²SCAN+rVV10 is typically 20 to 30% too narrow, by our tests.", "With spin–orbit coupling a gap in r²SCAN+rVV10 is usually too narrow, so it needn't be nearer the real one than the gap without."], "values": {"electron_mass_mₑ": 0.4, "electron_masses_by_direction_mₑ": {"in the ab plane": 0.39, "along c": 0.41}, "electron_density_of_states_mass_mₑ": 1.0, "effective_density_of_conduction_states_at_300_K_per_cm3": 2.6e+19, "conduction_bottom_at": "zone-boundary point k = (0, 0.5, 1)", "distance_to_the_next_conduction_band_eV": 2.29, "hole_mass_mₑ": 0.64, "hole_masses_by_direction_mₑ": {"in the ab plane": 0.52, "along c": 1.2}, "hole_density_of_states_mass_mₑ": 1.0, "effective_density_of_valence_states_at_300_K_per_cm3": 2.7e+19, "valence_top_at": "Γ", "distance_to_the_next_valence_band_eV": 0.0}, "structure": {"cell": {"a": 4.237, "c": 20.943}, "sites": [["Ca", "6c", 0, 0, 0.2416], ["Te", "3a", 0, 0, 0], ["S", "3b", 0, 0, 0.5]], "relaxed_in": "r²SCAN+rVV10", "starting_structure": "a calculated one from the Alexandria database"}, "ground_state": {"method": "r²SCAN+rVV10", "program": "dft", "energy_above_hull_meV_per_atom": 52, "magnetic_order": "none"}, "notes_on_the_results": {"notes": ["Two bands meet at the valence top."]}, "run_times": {"this_property": ["r²SCAN+rVV10 single point with band energies, 6 runs (4 atoms, 108 k-points): from 7 s (bands at 320 k-points) to 14 s (bands at 196 k-points) on 4 vCPUs (AMD EPYC), summing to 57 s.", "BoltzTraP2, band interpolation and Boltzmann transport (4 atoms, 3 bands, 717 irreducible k-points): 43 s on 4 vCPUs (AMD EPYC).", "Together these used 6.7 vCPU-minutes."]}}